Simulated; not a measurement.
{"formula": "Zr8CoNi2", "space_group": "I4/mmm", "property": "magnetocrystalline anisotropy and orbital moments", "method": {"name": "r²SCAN with spin–orbit coupling, in the projected form, by second variation, summed by tetrahedra", "program": "dft", "known_error": "On 20 ferromagnetic metals in our tests, given their measured structures and orders, it had the measured easy direction for 16 and the anisotropy constant within a factor of two for 10, but another order can reverse its sign. r²SCAN has no unique form for spins that can tilt. On 60 random magnets with small cells, in the DFT code but with smearing, older PAW data and coarser k-meshes, the spin–orbit part in its multicollinear form, which we trust less, differed from the projected form's by a median of 21%, and had the other sign for 6. In the projected form, second variation came within 10% of self-consistent runs for 56 of the 58 of those that had both."}, "notes": ["In the calculated order, spins are opposed in half of the Co–Co pairs at 4.53 Å and in all at 6.41 Å. The real crystal's pattern can be another.", "The anisotropy is for 0 K, and includes the dipolar energy. We haven't tested the orbital moments against measurements.", "An element's sites are numbered as they come in the structure.", "The remaining notes are on the crystal's structure and ground state.", "r²SCAN puts the magnetic metals Cr, Fe and Co too low in energy beside many of their compounds, so one that has been made can seem unstable, most of all where that element is among its competing phases.", "r²SCAN can give a metal moments that are too large, or that the real one lacks, and can choose the wrong order."], "structure": {"cell": {"a": 4.534, "c": 21.24}, "sites": [["Zr", "4e", 0, 0, 0.1722], ["Zr", "4e", 0, 0, 0.3244], ["Zr", "8g", 0, 0.5, 0.0728], ["Co", "2a", 0, 0, 0], ["Ni", "4d", 0, 0.5, 0.25]], "relaxed_in": "r²SCAN", "starting_structure": "a calculated one from the Alexandria database"}, "values": {"anisotropy_constant_MJ_per_m3": 0.013, "anisotropy_energy_meV_per_magnetic_atom": 0.017, "easy_axis": "[0 1 0.04]", "hard_axis": "[0 −0.86 1]", "direction_is_clear_of_the_k_point_error": true, "orbital_moments_μB": {"spins along [0 1 0.04]": {"Zr3": -0.005, "Co": 0.048, "Ni": 0.023}, "spins along a": {"Zr3": -0.001, "Co": 0.047, "Ni": 0.023}}}, "ground_state": {"method": "r²SCAN", "program": "dft", "energy_above_hull_meV_per_atom": 114, "magnetic_order": "antiferromagnetic"}, "notes_on_the_results": {"notes": ["Spin–orbit coupling is added to the collinear state by second variation. In r²SCAN the spin moments within atomic spheres are Zr1 ±0.04; Zr3 ±0.05 and ±0.02; Co ±1.15; Ni ±0.25 μB.", "The easiest direction is [0 1 0.04]. Spins along a cost 0.0171 meV per magnetic atom more, and along [0 −0.86 1], the hardest, 0.0542. The barrier between the first two is K = 0.0125 MJ/m³, to within about 0.0025 from the k-points and how they are summed. The order has less symmetry than the crystal, and this is for the domain whose spins are reversed by the shortest step along b and kept by that along a.", "In meV per magnetic atom, the energy along a less that along [0 1 0.04] is made of +0.0212 from spin–orbit coupling in second variation with smearing, −0.0032 from removing the smearing and −0.0009 from the dipolar fields between the atoms (without a sample's shape). Half the change in each element's spin–orbit energy is Zr +0.0064, Co +0.0117, Ni +0.0027. That splits what two elements cause together equally between them, and would add up to the first part if second order were exact.", "Orbital moments are means over a site's atoms, projected on orthogonalised (Löwdin) atomic orbitals, in second variation, and positive where parallel to the atom's spin.", "The dipolar part is summed over the spin density of the run without spin–orbit coupling. It leaves out each atom's field on itself, taking an atom to be all the points that lie nearest to it. With touching spheres as the atoms, it would be −0.0008 meV per magnetic atom, in place of −0.0009.", "In its projected form, r²SCAN sees the spin density only along the direction that is being tested, so a tilt of the spins away from that direction has no exchange field.", "The finest k-mesh has 768 points. The directions' energies are summed on it by tetrahedra, which have no smearing but converge more slowly with the k-mesh. The density, the spin and orbital moments and the elements' shares have a Gaussian smearing of 0.1 eV. The PAW data and the cutoff, of 561 eV, are the defaults of the DFT code."]}, "run_times": {"this_property": ["r²SCAN single point (22 atoms, 96 k-points, spin-polarised): 79 s on 16 vCPUs (Intel Xeon).", "NumPy and SciPy, dipolar sum over the spin density: 13 s on 16 vCPUs (Intel Xeon).", "r²SCAN single point with force-theorem magnetic anisotropy, continued from the converged state (22 atoms, 96 k-points, 768-point k-mesh for the non-self-consistent bands, spin-polarised): 14 min on 16 vCPUs (Intel Xeon).", "Together these used 4.1 vCPU-hours."]}}